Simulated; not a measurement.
{"formula": "Na3TlTh2Te6", "space_group": "C2/m", "property": "orbital make-up of the electronic states", "method": {"name": "r²SCAN+rVV10, with Löwdin's projections of the states", "program": "our DFT code", "known_error": "In our tests on 61 crystals, our DFT code and VASP agreed within 0.05 eV on a centre and 1 point on a share nine times in ten, but another choice of orbitals often changes a share by 10 to 60% of itself, and typically moves a centre by 0.1 eV, or by 0.3 for an early metal's d and 0.7 for a metal's p."}, "notes": ["Our DFT code projects the states on free atoms' orbitals, made orthogonal by Löwdin's method, and our own script averages over energy, so counts and shares are approximate.", "A shell's centre is the mean energy of the middle 80% of its filled states, over all its element's atoms, and its marks are the means around their 10% and 90% points. Its count includes its share of the bonds, so a formally empty shell has one too.", "The shares of the highest filled and the lowest empty state are means over any states that are degenerate with them. Those within 0.3 eV can differ, since a flatter band nearby can outweigh that state.", "In reality the 5f states of Th are much changed by spin–orbit coupling and by correlation, which are left out, so their figures are only a rough guide.", "The rest of the states lies in shells that aren't named, such as most elements' outer s, or in no orbital, as between the atoms. Most metals' empty p shells aren't projected on, so their neighbours' counts and shares take in part of that weight.", "The d shell of Th is wide enough to take in part of the neighbours' states, so its weight in the filled states can be too high.", "The f shell of Th is empty in the free atom, so its count is mixed in from other states, and its weight in the filled states depends much on the projection.", "r²SCAN puts the empty f levels of Th too low, so their share of the lowest empty states can be too high.", "These states are calculated without spin–orbit coupling, which would split Te 5p, Th 5f, Th 6d and Tl 6p.", "The remaining notes are on the crystal's structure and ground state.", "Without spin–orbit coupling, a narrow gap in r²SCAN+rVV10 of a compound of Sb, Te, Hg or Tl can be too wide as well as too narrow."], "structure": {"cell": {"a": 19.657, "b": 4.559, "c": 9.284, "beta": 100.82}, "sites": [["Na", "2a", 0, 0, 0], ["Na", "4i", 0.3441, 0, 0.6616], ["Tl", "2c", 0, 0, 0.5], ["Th", "4i", 0.3388, 0, 0.1689], ["Te", "4i", 0.1711, 0, 0.0762], ["Te", "4i", 0.1761, 0, 0.6073], ["Te", "4i", 0.4928, 0, 0.2311]], "relaxed_in": "r²SCAN+rVV10", "starting_structure": "a calculated one from the Alexandria database"}, "values": {"filled_shells": {"Tl 6s": {"electrons_per_atom": 1.9, "centre_eV": -4.39, "lower_mark_eV": -5.8, "upper_mark_eV": -0.5}, "Tl 6p": {"electrons_per_atom": 1.2, "centre_eV": null, "lower_mark_eV": null, "upper_mark_eV": -1.4}, "Th 6d": {"electrons_per_atom": 2.4, "centre_eV": null, "lower_mark_eV": null, "upper_mark_eV": -1.3}, "Th 5f": {"electrons_per_atom": 0.6, "centre_eV": -1.68, "lower_mark_eV": -4.1, "upper_mark_eV": -0.9}, "Te 5s": {"electrons_per_atom": 1.7, "centre_eV": -10.64, "lower_mark_eV": -11.2, "upper_mark_eV": -9.4}, "Te 5p": {"electrons_per_atom": 4.6, "centre_eV": -2.19, "lower_mark_eV": -3.5, "upper_mark_eV": -1.0}}, "shares_within_0.3_eV_of_the_valence_band_top_percent": {"Te 5p": 60, "Tl 6s": 19, "Th 6d": 13, "Th 5f": 4, "Tl 6p": 1, "Te 5s": 1, "the rest": 2}, "shares_within_0.3_eV_of_the_conduction_band_bottom_percent": {"Th 6d": 70, "Th 5f": 9, "Te 5p": 9, "Te 5s": 1, "the rest": 10}, "shares_of_the_highest_filled_state_percent": {"Te 5p": 60, "Tl 6s": 20, "Th 6d": 13, "Th 5f": 5, "the rest": 2}, "shares_of_the_lowest_empty_state_percent": {"Th 6d": 75, "Te 5p": 8, "Th 5f": 4, "Te 5s": 1, "the rest": 12}}, "ground_state": {"method": "r²SCAN+rVV10", "program": "our DFT code", "energy_above_hull_meV_per_atom": 43, "magnetic_order": "none"}, "notes_on_the_results": {"notes": ["Part of Tl 6p lies far down, among the s bands, which pull its lower mark down to −10.4 eV, and can pull its centre too, which comes out at −3.57 eV, so neither is given as a value.", "Part of Th 6d lies far down, among the s bands, which pull its lower mark down to −9.5 eV, and can pull its centre too, which comes out at −3.21 eV, so neither is given as a value.", "Energies are from the valence-band top, and states are counted down to −12 eV, or −17 for Tl 6s, Tl 6p, Th 6d, Te 5s and Te 5p. A shell may have gaps between its marks, so its centre is a mean and needn't be a level. Weight in a distant band can pull a mark far out, and the centre too."]}, "run_times": {"this_property": ["Our DFT code, r²SCAN+rVV10 single point with density of states (12 atoms, 196 k-points, 1,014-point k-mesh for the density of states): 52 s on 16 vCPUs (AMD EPYC)."]}}